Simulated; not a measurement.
{"property": "XPS core-level shifts at a defect", "host": "β-Ga₂O₃", "formula": "Ga2O3", "space_group": "C2/m", "defect": "Zn on a site of Ga", "symbol": "Zn_Ga(-1)", "charge": -1, "series": ["Core-level shifts of the host's atoms around a guest on a site of Ga in β-Ga₂O₃"], "method": "Every value is calculated by DFT, and not measured, in the plane-wave PAW program VASP 6.6.1. The cell has 170 sites, on a lattice from r²SCAN in our DFT code, with one mean-value k-point, a cutoff of 410 eV, a finer grid for the density than usual and the PAW files Ga_d_GW, O and Zn. The start is the lowest state of this charge in an earlier search of many sites, shapes and spins, in r²SCAN and HSE06. Its relaxation is in the meta-GGA r²SCAN, as a closed shell. That state's bonds, charges and core levels are used to choose at most three atoms, within 5.5 Å of the defect. On that structure, r²SCAN, the screened hybrid HSE06 and the GGA PBEsol give each one's binding energy as the difference of two total energies (ΔSCF), without and with a whole core hole. Its electron leaves the cell, the valence electrons relax, and the atoms and the other core electrons are held. The hole has no spin, and there is no spin–orbit coupling. Such an energy holds a constant of the PAW file, so only its shift is given, from a reference in the same supercell. Our own code aligns each cell with the perfect one by its far atoms' core levels, and takes out the potential of a charged defect's images, as Kumagai and Oba's point charges (Phys. Rev. B 89, 195205) in the crystal's calculated static permittivity. Bader charges are from critic2, with the smooth valence density summed in the whole density's basins, so they can differ from all-electron ones. The warm-ups start from neutral atoms' density, which in a charged cell draws a harmless warning from VASP's mixer (BRMIX).", "definitions": "A positive shift is to a higher binding energy. It's that between two peaks of one sample, with one Fermi level, in the limit of few defects. A defect that moves the Fermi level also moves all the peaks together, which isn't counted. A charged defect's own potential is counted, with no screening by free carriers or by a nearby defect of the other sign. The initial-state part is from the Kohn–Sham core level in the ground state, and the screening part is the rest, which is negative where the electrons screen the hole better than at the reference. The final state is the one that an SCF with a closed shell reached, and there are no satellites, widths or intensities. Few atoms lie beside a dilute defect, so a shift doesn't show that its peak could be seen. A small v is a vacancy.", "lab_check": "This method missed its lab check, whose mark was a mean miss of 25%. On 36 shifts of a host's atom with one or two known bonds changed, r²SCAN's mean miss was 0.63 eV, or 56% of the measured shifts' mean size (59% in HSE06 and 52% in PBEsol). Of the 34 that were measured at 0.3 eV or more, it gave 33 the right sign and 1 almost no shift, but it gave the smaller shift of Si–H in silicon the wrong sign. All are lines of O, C, Si, Ge or As, so no metal's line was checked, and none was measured at a lone defect in a bulk crystal. They are of the same bond at a surface, at an interface or in a film, where its strain, screening and charge differ. Our shift was too large in 13 of the 14 where our defect was charged (mostly O–H), and too small in 15 of the 22 where it was neutral. On 6 shifts between two forms of a guest, mostly in heavily doped or implanted samples, r²SCAN's mean miss was 2.55 eV (89%), with every sign right. Most of that miss is from two shifts in SiO₂ between forms of opposite charge, which it made about 2.5 times too large.", "known_error": "In our tests in r²SCAN, a cell about twice as large moved 35 shifts at 16 charged defects by a mean 0.02 eV (1.5% of their mean size) and at most 0.08, and 12 shifts at 6 neutral ones by a mean 0.04 eV (6%) and at most 0.15, at a deep defect in silicon. A cutoff of 600 eV with harder PAW files for the light elements moved 20 shifts by a mean 0.01 eV (0.7%). Like atoms' core levels in the perfect cells differ by up to 0.04 eV, and mostly by under 0.01, so a shift of under 0.1 eV means little. Searching 61 defects again, with three times the random moves, found a lower state at 7 of their 183 stable charges (4%).", "notes": ["Zn's own line isn't given, as this defect is the reference for Zn's other forms in this crystal."], "lines": [{"line": "O 1s", "atom": "O4", "which": "the O whose bonds the defect changes most, or one of several such, which is on or near a site of its own, 2.0 Å from the nearest part of the defect", "neighbours_in_r²SCAN": "2 Ga at 1.81 to 1.90 Å and 1 Zn at 2.03 Å", "Bader_charge_in_r²SCAN_e": -1.29, "against": "the line of O on the same kind of site in the perfect crystal", "shift_eV": {"r²SCAN": -0.84, "HSE06": -0.86, "PBEsol": -0.8}, "shift_from_the_mean_line_of_all_its_sites_eV": {"r²SCAN": -1.06, "HSE06": -1.09, "PBEsol": -1.02}, "agreement_between_methods": "The three methods agree on the sign. They span 0.06 eV, or 7% of their mean size.", "parts_in_r²SCAN_eV": {"initial_state": -0.81, "screening": -0.03}, "alignment_and_images_included_in_r²SCAN_eV": -0.33, "reference_sites_in_r²SCAN": [{"share": 0.33, "neighbours": "4 Ga at 1.87 to 2.08 Å", "Bader_charge_e": -1.31, "shift_from_the_mean_eV": 0.1}, {"share": 0.33, "neighbours": "3 Ga at 1.84 to 1.94 Å", "Bader_charge_e": -1.3, "shift_from_the_mean_eV": 0.12}, {"is_this_atom's": true, "share": 0.33, "neighbours": "3 Ga at 1.84 to 1.94 Å", "Bader_charge_e": -1.3, "shift_from_the_mean_eV": -0.22}]}, {"line": "Ga 2p", "atom": "Ga9", "which": "of the Ga at and around the defect, the one with the largest initial-state shift, which is on or near a site of its own, 3.0 Å from the nearest part of the defect", "neighbours_in_r²SCAN": "6 O at 1.90 to 2.10 Å", "Bader_charge_in_r²SCAN_e": 2.0, "against": "the line of Ga on the same kind of site in the perfect crystal", "shift_eV": {"r²SCAN": -0.51, "HSE06": -0.52, "PBEsol": -0.49}, "shift_from_the_mean_line_of_all_its_sites_eV": {"r²SCAN": -0.56, "HSE06": -0.57, "PBEsol": -0.56}, "agreement_between_methods": "The three methods agree on the sign. They span 0.03 eV, or 6% of their mean size.", "parts_in_r²SCAN_eV": {"initial_state": -0.51, "screening": 0.0}, "alignment_and_images_included_in_r²SCAN_eV": -0.32, "reference_sites_in_r²SCAN": [{"share": 0.5, "neighbours": "4 O at 1.84 to 1.87 Å", "Bader_charge_e": 1.91, "shift_from_the_mean_eV": 0.04}, {"is_this_atom's": true, "share": 0.5, "neighbours": "6 O at 1.94 to 2.08 Å", "Bader_charge_e": 2.0, "shift_from_the_mean_eV": -0.04}]}], "structure_in_r²SCAN": {"shape": "One Zn lies on a 6-fold site of Ga, with 6 O at 2.00 to 2.21 Å. The site of Ga that holds Zn is of kind 2 of 2, which has 6 O at 1.94 to 2.07 Å in the perfect crystal.", "largest_force_eV_per_Å": 0.02, "triplet_above_the_closed_shell_at_this_structure_and_k_point_eV": 3.49, "nearest_and_most_shifted_atoms": {"columns": "atom, x, y and z (Å from the defect's middle), Bader charge (e), and initial-state shift (eV; Ga 2p and O 1s) from its own site in the perfect crystal, or for one of the defect's own atoms from its reference", "rows": ["Zn1 0.000 0.000 0.000 +1.38 –", "O2 -1.977 -0.004 -0.292 -1.29 -0.78", "O3 0.421 1.614 -1.147 -1.30 -0.80", "O4 0.420 -1.619 -1.142 -1.29 -0.81", "O5 1.938 -0.003 0.814 -1.30 -0.69", "O6 -0.164 1.615 1.494 -1.30 -0.72", "O7 -0.167 -1.624 1.497 -1.30 -0.73", "Ga8 -0.009 3.022 0.057 +2.00 -0.51", "Ga9 -0.013 -3.029 0.062 +2.00 -0.51", "Ga10 1.693 1.508 2.138 +2.00 -0.46", "Ga11 1.692 -1.513 2.140 +2.00 -0.46", "Ga12 3.191 -0.003 -0.540 +1.91 -0.36", "Ga13 -0.126 -1.533 -2.865 +1.90 -0.42", "Ga14 -0.127 1.529 -2.868 +1.90 -0.42", "Ga15 -2.928 1.512 -0.569 +1.90 -0.43", "Ga16 -2.928 -1.521 -0.568 +1.90 -0.44"]}, "primitive_cell_Å": ["0.0000 3.0398 0.0000", "-1.3888 0.0000 5.6410", "6.1283 -1.5199 0.0022"], "supercell_matrix": [[-2, -2, -1], [-4, 1, 0], [1, -1, -2]], "nearest_image_Å": 12.6}, "run_times": ["r²SCAN relaxation in VASP, with core levels and a triplet's single point (170 atoms): 1,948 s on 16 vCPUs (AMD EPYC).", "r²SCAN relaxation of the perfect cell in VASP, with core levels (170 atoms): 1,010 s on 16 vCPUs (AMD EPYC).", "r²SCAN single point in VASP, and its Bader charges in critic2, 2 runs (170 atoms): 614 to 824 s each on 16 vCPUs (AMD EPYC, Intel Xeon).", "r²SCAN single points without a core hole and with each, in VASP, from a semilocal warm-up, 3 runs (170 atoms): 1,376 to 2,180 s each on 16 vCPUs (AMD EPYC, Intel Xeon).", "HSE06 single point without a core hole, in VASP, from a semilocal warm-up, 2 runs (170 atoms): 2,408 to 2,706 s each on 16 vCPUs (AMD EPYC).", "HSE06 single point with a core hole, in VASP, from a semilocal warm-up, 7 runs (170 atoms): 2,048 to 3,623 s each on 16 vCPUs (AMD EPYC, Intel Xeon).", "PBEsol single points without a core hole and with each, in VASP, from a semilocal warm-up, 3 runs (170 atoms): 679 to 1,007 s each on 16 vCPUs (AMD EPYC, Intel Xeon).", "PBEsol single point without a core hole, in VASP, from a semilocal warm-up (170 atoms): 371 s on 16 vCPUs (AMD EPYC)."]}